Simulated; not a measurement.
{"formula": "Al(IO3)3", "space_group": "P6_3", "property": "electric field gradients and quadrupole couplings", "method": {"name": "r²SCAN", "program": "dft", "known_error": "In our tests on 74 crystals, 83 quadrupole couplings of various elements lay typically 10% from the measured ones, and within 25% four times in five, though small ones can be far off."}, "notes": ["The gradients are for atoms at rest. Vzz is the tensor's principal value of largest size. A coupling is the size of eQVzz/h, for the isotope's tabulated quadrupole moment Q (Stone, IAEA, INDC(NDS)-0833, 2021). A site's number counts its element's sites in the structure's order.", "Spin–orbit coupling is left out, which can move the gradients at and beside I. In our tests it moved some heavy elements' by next to nothing, and Bi's in Bi₂Se₃ by over half.", "The remaining notes are on the crystal's structure and ground state.", "The gap in r²SCAN is typically 20 to 30% too narrow, by our tests."], "values": {"sites": {"Al": {"Vzz_1e21_V_per_m2": 0.078, "asymmetry": 0.0, "isotope": "27Al", "quadrupole_coupling_size_MHz": 0.276, "highest_NQR_line_MHz": 0.083}, "I": {"Vzz_1e21_V_per_m2": -56.4, "asymmetry": 0.25, "Vzz_axis": "at 49° to its shortest bond (to O)", "isotope": "127I", "quadrupole_coupling_size_MHz": 938, "highest_NQR_line_MHz": 278}, "O1": {"Vzz_1e21_V_per_m2": 14.9, "asymmetry": 0.36, "isotope": "17O", "quadrupole_coupling_size_MHz": 9.21, "highest_NQR_line_MHz": 2.7}, "O2": {"Vzz_1e21_V_per_m2": 13.5, "asymmetry": 0.38, "isotope": "17O", "quadrupole_coupling_size_MHz": 8.33, "highest_NQR_line_MHz": 2.43}, "O3": {"Vzz_1e21_V_per_m2": 14.7, "asymmetry": 0.24, "isotope": "17O", "quadrupole_coupling_size_MHz": 9.07, "highest_NQR_line_MHz": 2.69}}}, "structure": {"cell": {"a": 9.018, "c": 5.25}, "sites": [["Al", "2b", "1/3", "2/3", 0], ["I", "6c", 0.0226, 0.3355, 0.6416], ["O", "6c", 0.0423, 0.2161, 0.8982], ["O", "6c", 0.132, 0.5498, 0.7941], ["O", "6c", 0.1935, 0.7103, 0.2218]], "relaxed_in": "r²SCAN", "starting_structure": "a calculated one from the Materials Project"}, "ground_state": {"method": "r²SCAN", "program": "dft", "energy_above_hull_meV_per_atom": 0, "magnetic_order": "none"}, "notes_on_the_results": {"notes": ["By Löwdin's projections, I's p orbital along the axis of Vzz holds 1.14 electrons, and the two across it 0.83 each on average. These counts move charge from anions to cations, so they compare only between sites with like neighbours, and to about 0.03 electron. In our tests such counts followed large changes of a gradient, but not always those of about 10%.", "The remaining notes are on the crystal's structure and ground state.", "An estimate puts this formula's other structure higher. It rests on a stored DFT result in the DFT code's r²SCAN+rVV10, shifted by a fit to the scale of the DFT code's r²SCAN. Only the shift depends on a structure that a learned potential relaxed."]}, "run_times": {"this_property": ["r²SCAN single point with electric field gradients (26 atoms, 112 k-points): 28 s on 4 vCPUs (AMD EPYC).", "r²SCAN single point (26 atoms, 112 k-points): 43 s on 4 vCPUs (AMD EPYC).", "Together these used 4.7 vCPU-minutes."]}}